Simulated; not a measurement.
{"subject": "SiGe with Mg on 3.12% of the Si sites (7.3×10²⁰ cm⁻³)", "series": ["Dopants on 3.12% of the Si sites of SiGe (7.3×10²⁰ cm⁻³)", "Mg on Si in SiGe"], "host": {"name": "SiGe", "space_group": "F-43m", "conventional_vectors_ang": {"a": [5.547, 0.0, 0.0], "b": [0.0, 5.547, 0.0], "c": [0.0, 0.0, 5.547]}, "about": "Its lattice was relaxed beforehand in our DFT code, with r²SCAN. It's an ordered model of an alloy whose real crystals are usually disordered.", "conduction_edge_at": "0.83 of the way from Γ to X", "valence_edge_at": "Γ"}, "cell": {"about": "One neutral dopant in a periodic cell with the undoped lattice, so the dopants form an ordered array, all of them substitutional, with no pairs, clusters or compensating defects. It doesn't show whether so much can be dissolved, or how much of it would be active in a real sample. In particular, one neutral dopant can't form a negative DX centre by taking another's electron.", "formula": "Ge32Si31Mg", "nearest_dopants_apart_ang": 11.1, "vectors_ang": [[11.094, 0.0, 0.0], [0.0, 11.094, 0.0], [0.0, 0.0, 11.094]]}, "structure": {"method": "r²SCAN in VASP 6.6.1 (our patched build), on a k-mesh of 3×3×3, through Γ, with our own optimiser. PBEsol first relaxed 6 starts with no symmetry in a cell of 64 atoms: the dopant on its site, with its neighbours moved out or in, with a bond broken in either of two ways, and shaken. r²SCAN then relaxed the lowest few there, each with the symmetry that it nearly had, and the best once more with no symmetry and a bond stretched. A form with less symmetry is taken only if it's lower by about 0.03 eV. In r²SCAN, a dopant whose valence differs from the replaced atom's began with a moment, and unless one is given lost it, or was lower without it. A hybrid's own relaxation, which wasn't run, might trap a carrier that this leaves free.", "site": "Si site, beside 4 Ge", "point_group": "-43m", "keeps_the_site's_symmetry": true, "dopant's_move_ang": 0.0, "bonds_ang": ["Ge 2.537", "Ge 2.537", "Ge 2.537", "Ge 2.537"], "the_replaced_atom's_bonds_ang": ["Ge 2.402", "Ge 2.402", "Ge 2.402", "Ge 2.402"], "atoms_near_the_dopant_ang": ["Mg 0.000 0.000 0.000", "Ge -1.465 -1.465 -1.465", "Ge -1.465 1.465 1.465", "Ge 1.465 -1.465 1.465", "Ge 1.465 1.465 -1.465", "Si -0.014 2.788 2.788", "Si 0.014 2.788 -2.788", "Si 0.014 -2.788 2.788", "Si -0.014 -2.788 -2.788", "Si 2.788 -0.014 2.788", "Si 2.788 0.014 -2.788", "Si 2.788 2.788 -0.014", "Si 2.788 -2.788 0.014", "Si -2.788 0.014 2.788", "Si -2.788 -0.014 -2.788", "Si -2.788 2.788 0.014", "Si -2.788 -2.788 -0.014"]}, "lattice_strain": {"method": "r²SCAN in VASP 6.6.1 (our patched build): the doped cell's stress, less the undoped cell's and corrected for the plane waves' cutoff and the forces left on its atoms, over the host's stiffness. This is the strain that would free the cell, to first order, averaged over the dopant's orientations. It includes the free carriers' own effect. The bands below are at the undoped lattice, and the gap's further change is the undoped host's under this strain, in r²SCAN.", "known_error": "Against measured lattices, for 17 dopants in Si, Ge, diamond, GaAs, GaSb and two oxides, the median error in the strain over the dopants' density was 0.25 Å³, or 9%, with every sign right, which passed our check. In those oxides, Nb's in SrTiO₃ was 1% too large, and Sn's in In₂O₃ 37% too small. It has no layered host.", "mean_linear_strain_percent": 0.248, "linear_strain_over_the_dopants'_density_ang3": 3.39, "gap's_further_change_eV": 0.011}, "bands": {"method": "Each method is a self-consistent run in VASP 6.6.1 (our patched build) on the structure above, with a Gaussian smearing of 0.08 eV and no spin–orbit coupling. Our own script unfolds its orbitals by projecting them on the host's Bloch states. A doped cell's band edge is where most of the weight of the host's edge state has gone, so the dopant's own states may lie in the gap beyond it. Where the dopant splits degenerate states, an edge or valley is the mean of those that fold onto one k-point of the cell. Changes are from the same cell with no dopant, and an edge's own shift is against the mean potential at the cores of the host's atoms beyond the dopant's neighbours. A share on an atom is that of the weight within all the atoms' spheres. Carriers count as free where over half of their orbital (or 35%, if that gives a whole number of them) lies on the host's few states nearest the edge, or nearly all on its nearest dozen, and the edge itself holds some. Two filled orbitals that share one such state evenly count as one. The plane waves reach 330 eV, with the PAW files Ge_GW, Mg_GW and Si_GW. The undoped host's Fermi surface for that many carriers comes from fine k-meshes of its primitive cell, in the same method, at 0 K, and gives the rigid bands' values. The unfolded band's shift and slope at 4 pairs of k-points then give the values with the dopant, and those with the same carriers in a uniform background in its place. Those points lie away from the array's Bragg planes, on HSE06's surface for the nearest of 0.5, 1, 2 or 3 carriers in the cell. An ordered array also slows an orbital just by mixing in the host's states that it folds nearby, as a random alloy wouldn't. So the slope is divided by that which the same mixture of up to 14 of the nearest would have in the rigid bands. The Fermi level and the edges keep the array's repulsion between those states, except among nearly level ones, whose mean is taken. The optical mass is ne²/ε₀ωp², with ωp unscreened, so a measured plasma edge lies lower by about √ε∞. It has no enhancement by phonons. None of these functionals has the carriers' dynamical screening, which narrows a real doped crystal's gap, and only the hybrid has part of their exchange. Levels are from the doped cell's valence edge, and their ranges are over the k-points that were run. The dopant's own are the states with over a quarter of their weight on it, within the energies that were looked at. For these levels, an edge that isn't well defined is taken as the undoped cell's, aligned by the potential at the cores, or, in a cell with no free carriers or partly filled band, as its lowest empty level, if that is higher.", "known_error": "The masses missed our check against measured plasma energies: for 10 pairs of host and dopant, HSE06's median error was 32%, and the meta-GGAs' 19 to 34%. In HSE06, Mo in In₂O₃ got no mass, and counts as a miss. P in Ge was within 1%, Sn in In₂O₃ about 10% too light, C in GaAs 45% too heavy, and Nb in SrTiO₃ 65% too light. Two labs' masses for Al in ZnO themselves differ by a factor of 1.8. The rise of the absorption edge, or of the Fermi level over the valence edge, missed our check: for 10 donors in oxides and GaN, HSE06's was always above the measured one, by a median of 0.24 eV, or 82%, and the meta-GGAs' by 0.23 to 0.29 eV. It had the right order in 39 of the 41 pairs of one lab's samples that differ by over 0.05 eV. The gap's narrowing by carriers missed our check: for Si in β-Ga₂O₃ and Zn in GaAs, HSE06 gave only about 12% of that inferred from measurements, and the meta-GGAs about 5%. Which of a dopant's carriers are bound, and its own levels, weren't checked against measurements, and one dopant in a cell can't be a mixture of charge states. Mo on 6.25% of In₂O₃'s In sites has no free electrons here in HSE06, though measured Mo-doped films have 2 to 5×10²⁰ cm⁻³. In our tests on F in ZnO and Al in Si, a cutoff of 620 eV with finer grids moved the meta-GGAs' change of gap, Fermi level and mass by at most 1%. For Al in 54 atoms of Si, a finer k-mesh moved HSE06's by 3%, 1% and under 1%. The array's shape matters. For 147 dopants in two shapes of cell, scaled to one concentration, r²SCAN's change of gap differed by a median of 0.012 eV (28% of it), and for one in ten by over 0.04 eV, or more than its own size. Between two shapes of cell, for 120 donors and acceptors in r²SCAN, the dopant's effect on the Fermi level differed by a median of 0.006 eV (2% of its depth), and for one in ten by over 0.04 eV (9%). Its effect on the mass differed by under 4% of the mass for nine in ten.", "HSE06, a screened hybrid": {"k_mesh": "2×2×2, shifted off Γ", "spin": "It was started with a moment, and the array's moments are all parallel. An edge's level is the two spins' mean.", "outcome": "The dopant mixes so strongly with the host's valence band that its holes are neither clearly free nor clearly bound, so they are given no number, Fermi level or mass.", "moment_bohr_magnetons": {"in_the_dopant's_sphere": 0.05, "in_its_neighbours'": 0.5}, "undoped_gap_eV": 1.091, "conduction_edge": {"shift_eV": 0.06, "weight_kept_percent": 97, "on_the_dopant_percent": 0.3, "minority_spin_over_majority_eV": 0.014}, "valence_edge": {"note": "It isn't well defined, since the dopant spreads its weight over levels that lie well apart.", "split_in_the_minority_spin_between": [{"shift_eV": -0.44, "weight_percent": 38}, {"shift_eV": 0.517, "weight_percent": 60}]}, "gap_between_the_cell's_filled_and_empty_bands_at_the_k_points_run_eV": -0.325, "next_valleys": [{"band": "conduction", "at": "L", "from_the_edge_when_undoped_eV": 0.427, "change_eV": 0.021}], "impurity_bands_in_the_gap": [{"spin": "minority", "mean_eV": 0.34, "range_eV": [0.19, 0.52], "filled_percent": 0, "on_the_dopant_percent": 4, "on_its_neighbours_percent": 37, "can_hold_electrons": 2}], "energies_looked_at_eV": [-1.1, 2.8], "notes": ["The cell's own gap is negative, as its filled and empty bands overlap."]}, "r²SCAN, a meta-GGA": {"k_mesh": "6×6×6, shifted off Γ", "spin": "It was started with a moment, and the array's moments are all parallel. An edge's level is the two spins' mean.", "outcome": "Each dopant gives 2 free holes to the host's valence band, or 1.5×10²¹ cm⁻³.", "undoped_gap_eV": 0.774, "gap_change_eV": -0.202, "conduction_edge": {"shift_eV": 0.072, "weight_kept_percent": 97, "on_the_dopant_percent": 0.3, "minority_spin_over_majority_eV": 0.001}, "valence_edge": {"shift_eV": 0.274, "weight_kept_percent": 75, "on_the_dopant_percent": 2.1, "split_in_the_minority_spin_between": [{"shift_eV": -0.543, "weight_percent": 23}, {"shift_eV": 0.281, "weight_percent": 75}], "minority_spin_over_majority_eV": 0.015}, "next_valleys": [{"band": "conduction", "at": "L", "from_the_edge_when_undoped_eV": 0.421, "change_eV": 0.016}], "free_holes": {"undoped_in_a_uniform_background": {"gap_change_eV": 0.032, "fermi_level_below_the_valence_edge_eV": 0.447, "optical_mass_in_electron_masses": 0.345, "unscreened_plasma_energy_eV": 2.42}, "undoped_with_rigid_bands": {"fermi_level_below_the_valence_edge_eV": 0.451, "optical_mass_in_electron_masses": 0.342, "unscreened_plasma_energy_eV": 2.43, "states_at_the_fermi_level_per_eV_cm3": 5.5e+21}, "rigid_bands'_change_with_spin_orbit_coupling": {"fermi_level's_depth_eV": 0.056, "optical_mass_percent": 6}}, "notes": ["We couldn't follow the unfolded band at the sampled k-points, where the dopant mixes strongly with it or another band crosses it, so it's given no Fermi level or mass."]}, "TASK, a meta-GGA made for band gaps": {"k_mesh": "6×6×6, shifted off Γ", "spin": "It was started with a moment, and lost it.", "outcome": "Each dopant gives 2 free holes to the host's valence band, or 1.5×10²¹ cm⁻³.", "undoped_gap_eV": 1.105, "gap_change_eV": -0.207, "conduction_edge": {"shift_eV": 0.076, "weight_kept_percent": 96, "on_the_dopant_percent": 0.2}, "valence_edge": {"shift_eV": 0.283, "weight_kept_percent": 77, "on_the_dopant_percent": 1.7, "split_between": [{"shift_eV": -0.626, "weight_percent": 21}, {"shift_eV": 0.287, "weight_percent": 77}]}, "next_valleys": [{"band": "conduction", "at": "L", "from_the_edge_when_undoped_eV": 0.541, "change_eV": 0.017}], "free_holes": {"undoped_in_a_uniform_background": {"gap_change_eV": 0.035, "fermi_level_below_the_valence_edge_eV": 0.498, "optical_mass_in_electron_masses": 0.319, "unscreened_plasma_energy_eV": 2.52}, "undoped_with_rigid_bands": {"fermi_level_below_the_valence_edge_eV": 0.501, "optical_mass_in_electron_masses": 0.317, "unscreened_plasma_energy_eV": 2.52, "states_at_the_fermi_level_per_eV_cm3": 5e+21}}, "notes": ["We couldn't follow the unfolded band at the sampled k-points, where the dopant mixes strongly with it or another band crosses it, so it's given no Fermi level or mass.", "It may also have a state with a moment, as another method does. Their energies weren't compared."]}, "LAK, a meta-GGA made for gaps and bonding": {"k_mesh": "6×6×6, shifted off Γ", "spin": "It was started with a moment, and the array's moments are all parallel. An edge's level is the two spins' mean.", "outcome": "The dopant mixes so strongly with the host's valence band that its holes are neither clearly free nor clearly bound, so they are given no number, Fermi level or mass.", "moment_bohr_magnetons": {"cell": 1.55, "in_the_dopant's_sphere": 0.04, "in_its_neighbours'": 0.42}, "undoped_gap_eV": 1.112, "conduction_edge": {"shift_eV": 0.067, "weight_kept_percent": 97, "on_the_dopant_percent": 0.3, "minority_spin_over_majority_eV": 0.013}, "valence_edge": {"note": "It isn't well defined, since the dopant spreads its weight over levels that lie well apart.", "split_in_the_minority_spin_between": [{"shift_eV": -0.446, "weight_percent": 34}, {"shift_eV": 0.4, "weight_percent": 64}]}, "next_valleys": [{"band": "conduction", "at": "L", "from_the_edge_when_undoped_eV": 0.451, "change_eV": 0.019}], "impurity_bands_in_the_gap": [{"spin": "minority", "mean_eV": 0.18, "range_eV": [0.06, 0.4], "filled_percent": 14, "on_the_dopant_percent": 4, "on_its_neighbours_percent": 37, "can_hold_electrons": 2}], "energies_looked_at_eV": [-1.0, 2.3]}}, "run_times": ["PBEsol relaxation of a doped cell in VASP, 6 runs (64 atoms): 205 to 863 s each on 8 vCPUs (AMD EPYC, Intel Xeon).", "r²SCAN relaxation of a doped cell in VASP (64 atoms): 389 s on 16 vCPUs (Intel Xeon).", "r²SCAN relaxation of a doped cell in VASP (64 atoms): 839 s on 32 vCPUs (AMD EPYC).", "r²SCAN stress of the doped cell in VASP (64 atoms): 1,340 s on 16 vCPUs (AMD EPYC).", "r²SCAN stress of the undoped cell in VASP (64 atoms): 574 s on 16 vCPUs (AMD EPYC).", "r²SCAN bands of the doped cell in VASP (64 atoms): 833 s on 32 vCPUs (AMD EPYC).", "r²SCAN bands of the undoped cell in VASP (64 atoms): 525 s on 16 vCPUs (AMD EPYC).", "r²SCAN bands of the undoped cell with carriers in a uniform background in VASP (64 atoms): 439 s on 16 vCPUs (AMD EPYC).", "TASK bands of the doped cell in VASP (64 atoms): 715 s on 32 vCPUs (Intel Xeon).", "TASK bands of the undoped cell in VASP (64 atoms): 592 s on 16 vCPUs (AMD EPYC).", "TASK bands of the undoped cell with carriers in a uniform background in VASP (64 atoms): 456 s on 16 vCPUs (AMD EPYC).", "LAK bands of the doped cell in VASP (64 atoms): 1,205 s on 32 vCPUs (AMD EPYC).", "LAK bands of the undoped cell in VASP (64 atoms): 486 s on 16 vCPUs (Intel Xeon).", "LAK bands of the undoped cell with carriers in a uniform background in VASP (64 atoms): 550 s on 16 vCPUs (AMD EPYC).", "HSE06 bands of the doped cell in VASP (64 atoms): 2,099 s on 32 vCPUs (AMD EPYC).", "HSE06 bands of the undoped cell in VASP (64 atoms): 1,077 s on 32 vCPUs (AMD EPYC).", "HSE06 bands of the undoped cell with carriers in a uniform background in VASP (64 atoms): 1,308 s on 32 vCPUs (Intel Xeon)."]}